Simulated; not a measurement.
{"formula": "MoCrIr6", "space_group": "P-6m2", "property": "electric field gradients and quadrupole couplings", "method": {"name": "r²SCAN", "program": "dft", "known_error": "These runs use the DFT code's usual PAW data, as the ground state did."}, "notes": ["The gradients are for atoms at rest. Vzz is the tensor's principal value of largest size. A coupling is the size of eQVzz/h, for the isotope's tabulated quadrupole moment Q (Stone, IAEA, INDC(NDS)-0833, 2021). A site's number counts its element's sites in the structure's order.", "Spin–orbit coupling is left out, which can move the gradients at and beside Ir. In our tests it moved some heavy elements' by next to nothing, and Bi's in Bi₂Se₃ by over half.", "The gradients are those of the magnetic state, whose order, uneven filling of the orbitals or slight distortion can give a site a gradient or an asymmetry that the structure's symmetry forbids. Where it makes a site's atoms differ, the largest is given. An NQR line leaves out the hyperfine field of that order, which would split it.", "The remaining notes are on the crystal's structure and ground state.", "r²SCAN puts the magnetic metals Cr, Fe and Co too low in energy beside many of their compounds, so one that has been made can seem unstable, most of all where that element is among its competing phases.", "r²SCAN can give a metal moments that are too large, or that the real one lacks, and can choose the wrong order."], "caution": "Some of these results are doubtful; see the notes after them.", "structure": {"cell": {"a": 5.464, "c": 4.36}, "sites": [["Mo", "1a", 0, 0, 0], ["Cr", "1d", "1/3", "2/3", 0.5], ["Ir", "3j", 0.4992, 0.5008, 0], ["Ir", "3k", 0.8326, 0.1674, 0.5]], "relaxed_in": "r²SCAN", "starting_structure": "a calculated one from the Open Quantum Materials Database"}, "values": {"sites": {"Mo": {"Vzz_1e21_V_per_m2": -2.38, "asymmetry": 0.0, "isotope": "95Mo", "quadrupole_coupling_size_MHz": 1.27, "highest_NQR_line_MHz": 0.38}, "Cr": {"Vzz_1e21_V_per_m2": -0.36, "asymmetry": 0.0, "isotope": "53Cr", "quadrupole_coupling_size_MHz": 1.31, "highest_NQR_line_MHz": 0.653}, "Ir1": {"Vzz_1e21_V_per_m2": -2.65, "asymmetry": 0.43, "Vzz_axis": "along c", "isotope": "191Ir", "quadrupole_coupling_size_MHz": 52.3, "highest_NQR_line_MHz": 27.0}, "Ir2": {"Vzz_1e21_V_per_m2": -7.11, "asymmetry": 0.28, "Vzz_axis": "along c", "isotope": "191Ir", "quadrupole_coupling_size_MHz": 140, "highest_NQR_line_MHz": 71.1}}}, "ground_state": {"method": "r²SCAN", "program": "dft", "energy_above_hull_meV_per_atom": 23, "magnetic_order": "ferromagnetic"}, "notes_on_the_results": {"notes": ["By Löwdin's projections in the DFT code, Ir1's d orbitals hold 7.86 electrons, and dxy + dx²−y² − (dxz + dyz)/2 − dz² is −0.01, with z along the axis of Vzz; Ir2's d orbitals hold 7.86 electrons, and dxy + dx²−y² − (dxz + dyz)/2 − dz² is +0.05, with z along the axis of Vzz. These counts move charge from anions to cations, so they compare only between sites with like neighbours, and to about 0.03 electron. A positive imbalance makes Vzz more positive, but uneven p orbitals, which aren't counted, often outweigh it.", "The gradient at Ir1 and Ir2 is less sure than the known error says.", "At Mo and Cr, a coarser mesh of k-points may change the gradient by up to a quarter, or by 0.04 × 10²¹ V/m² where it is small."]}, "run_times": {"this_property": ["r²SCAN single point with electric field gradients (8 atoms, 4,275 k-points, spin-polarised): 80 s on 16 vCPUs (Intel Xeon).", "r²SCAN single point with electric field gradients on a coarser k-mesh as a check (8 atoms, 2,160 k-points, spin-polarised): 90 s on 4 vCPUs (Intel Xeon).", "r²SCAN single point (8 atoms, 972 k-points, spin-polarised): 1.9 min on 4 vCPUs (AMD EPYC).", "Together these used 35 vCPU-minutes."]}}